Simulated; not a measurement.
{"formula": "HfMo2Mn9", "space_group": "Cm", "property": "relaxed structure and formation energy", "method": {"name": "r²SCAN", "program": "dft", "known_error": "On magnetic metals in our tests, it missed measured formation enthalpies by 0.08 eV per atom and volumes by 2% on average. Its competing phases and elements may have used any of our builds. Put on one zero, their energies agreed within 0.13 meV per atom in nine of ten, but about one magnetic run in fifty ended in another state."}, "notes": ["A learned potential took the relaxation's first steps, and DFT finished it. No distortion of lower symmetry was looked for, except any that an order of spins or orbitals brings, so the crystal may be unstable against one.", "The values with spin–orbit coupling rest on a further run, with no atom moved and the spins started along c. All the others leave it out.", "The hull is built from a list of measured and predicted phases of these elements, in the same method. Most of those were relaxed by a learned potential and then loosely by DFT, which in a few left the potential's cell as it was.", "In our tests the cohesive energies of 22 transition metals missed by 0.4 eV per atom on average, and a compound carries its elements' errors in proportion.", "The states at the Fermi level are averaged over about 0.1 eV.", "A label such as Mo1 counts that element's sites, in the structure's order.", "The formation energy is relative to hcp Hf, bcc Mo and antiferromagnetic δ-Mn (lower in r²SCAN than its usual form).", "Our list of phases has no other structure of this formula, so none was compared.", "A non-collinear magnetic order, of which none was calculated, may be lower.", "r²SCAN can give a metal moments that are too large, or that the real one lacks, and can choose the wrong order.", "r²SCAN's large moments on Mn made several metals' volumes over 5% too large in our tests."], "caution": "Some of these results are doubtful; see the notes after them.", "structure": {"cell": {"a": 8.372, "b": 5.014, "c": 8.507, "beta": 109.94}, "sites": [["Hf", "2a", 0, 0, 0], ["Mo", "2a", 0.1241, 0, 0.4382], ["Mo", "2a", 0.8313, 0, 0.562], ["Mn", "2a", 0.3365, 0, 0.0039], ["Mn", "2a", 0.3745, 0, 0.7361], ["Mn", "2a", 0.4774, 0, 0.501], ["Mn", "2a", 0.5671, 0, 0.2647], ["Mn", "2a", 0.6613, 0, 0.9983], ["Mn", "4b", 0.1308, 0.2459, 0.741], ["Mn", "4b", 0.3092, 0.2517, 0.261]], "relaxed_in": "r²SCAN", "before_relaxation": {"source": "a calculated one from the Alexandria database", "space_group": "R-3m", "cell": {"a": 4.731, "c": 23.384}, "sites": [["Hf", "3a", 0, 0, 0], ["Mo", "6c", 0, 0, 0.1404], ["Mn", "3b", 0, 0, 0.5], ["Mn", "6c", 0, 0, 0.3387], ["Mn", "18h", 0.1607, 0.8393, 0.2479]]}}, "values": {"formation_energy_eV_per_atom": 0.122, "energy_above_hull_meV_per_atom": 170, "cohesive_energy_eV_per_atom": 3.77, "band_gap_eV": 0.0, "states_at_fermi_level_per_eV_per_atom": 0.7, "unenhanced_sommerfeld_coefficient_mJ_per_K2_per_mol_of_atoms": 1.65, "density_g_per_cm3": 8.56, "volume_Å3_per_atom": 13.99, "magnetic_order": "ferrimagnetic", "kind_of_order_is_decided_in_this_method": false, "net_moment_μB_per_formula_unit": 3.97, "formation_energy_with_spin_orbit_eV_per_atom": 0.121, "band_gap_with_spin_orbit_eV": 0.0, "states_at_fermi_level_with_spin_orbit_per_eV_per_atom": 0.69, "dimensions_of_bonding": 3, "is_polar": true, "nearest_neighbours_Å": {"Mn–Mn": 2.37, "Mo–Mn": 2.68, "Hf–Mn": 2.81}, "neighbours": {"Hf": "18 Mn at 2.81 to 3.38 Å and 2 Mo at 3.51 Å", "Mo1 and Mo2": "12 Mn at 2.68 to 2.92 Å, 3 Mo at 2.98 to 3.03 Å and 1 Hf at 3.51 Å", "Mn1 and Mn5": "9 Mn at 2.39 to 2.90 Å and 3 Hf at 2.81 to 2.86 Å", "Mn2 and Mn4": "7 Mn at 2.37 to 2.66 Å, 3 Mo at 2.68 to 2.87 Å and 2 Hf at 3.29 Å [icosahedron]", "Mn3": "6 Mn at 2.37 to 2.43 Å and 6 Mo at 2.82 to 2.92 Å [icosahedron]", "Mn6 and Mn7": "7 Mn at 2.38 to 2.62 Å, 3 Mo at 2.74 to 2.92 Å and 2 Hf at 3.04 to 3.38 Å [icosahedron]"}, "lowest_mixture_of_other_formulas": [{"formula": "Mn", "share_of_atoms": 0.583}, {"formula": "HfMn2", "space_group": "P6_3/mmc", "share_of_atoms": 0.25, "formation_energy_eV_per_atom": -0.192, "structure_is_from": "the Materials Project"}, {"formula": "Mo", "share_of_atoms": 0.167}], "energy_above_that_mixture_meV_per_atom": 170}, "notes_on_the_results": {"notes": ["The crystal's relaxation began in space group R-3m with 12 atoms in the primitive cell, and didn't keep that symmetry.", "The magnetic order is undecided, since the runs disagree on how the lowest states rank.", "Against the structure on which the magnetic orders were first compared, the lowest one's relaxation strains the crystal by up to 2.5% and shifts atoms by up to 0.19 Å."]}, "run_times": {"relaxation_and_ground_state": ["The learned potential PET-OMat, first guess at the structure, which DFT may not use (12 atoms): 12 s on 4 vCPUs (AMD EPYC).", "r²SCAN single point, 2 runs (12 atoms, spin-polarised): 64 s (256 k-points, light settings) and 2.8 min (64 k-points) on 4 vCPUs (AMD EPYC).", "r²SCAN relaxation, 6 runs (spin-polarised): from 39 s (12 atoms, 256 k-points, 8 steps) to 1.8 min (24 atoms, 128 k-points, 8 steps) on 16 vCPUs, summing to 6.1 min.", "r²SCAN single point, 16 runs (12 atoms, 256 k-points, light settings): from 13 s to 67 s (spin-polarised) on 4 vCPUs, summing to 9.5 min.", "r²SCAN single point, 48 runs (spin-polarised): from 11 s to 2.8 min (both of those: 12 atoms, 256 k-points, light settings) on 16 vCPUs, summing to 27 min.", "r²SCAN single point with band energies (12 atoms, 500 k-points, bands at 392 k-points, spin-polarised): 2.7 min on 16 vCPUs (Intel Xeon).", "r²SCAN single point with density of states (12 atoms, 108 k-points, 864-point k-mesh for the density of states, spin-polarised): 21 s on 16 vCPUs (AMD EPYC).", "r²SCAN+SOC single point with density of states (12 atoms, 108 k-points, 864-point k-mesh for the density of states): 2.0 min on 16 vCPUs (AMD EPYC).", "Together these used 11 vCPU-hours."]}}